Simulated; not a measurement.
{"formula": "MgZr2O5", "space_group": "Cmcm", "property": "surface energy and band edges", "of": {"face": "(0 0 1)", "termination": "half a plane of MgO, with O at 1.42 Å beneath it as cut"}, "method": {"name": "r²SCAN on a slab, with HSE06 for the band edges that are marked so", "program": "dft", "known_error": "In our tests on ten faces, ionisation energies were on average 0.4 eV off in HSE06 and 0.8 in r²SCAN, and up to 1.1 and 1.7 too low (MgO), and seven faces' affinities 0.3 and 0.4 eV off on average, and up to 0.9 and 1.2; the surface energy is untested."}, "notes": ["The band edges are the crystal's own, and leave out the face's states in the gap.", "The cut leaves half of one plane on each side, and a face that ends in a whole plane can have very different values.", "The cut breaks 9.7 Mg–O (2.01 to 2.26 Å) and 4.8 Zr–O (2.13 Å) bonds per nm², for the two new faces together.", "The slab is bare and stoichiometric. A learned potential (PET-OMat) chose its cut and starting positions, from which r²SCAN relaxed it, with its middle held. A reconstruction may have been missed.", "The remaining notes are on the crystal's structure and ground state.", "The gap in r²SCAN is typically 20 to 30% too narrow, by our tests."], "structure": {"cell": {"a": 3.975, "b": 10.375, "c": 10.458}, "sites": [["Mg", "4c", 0, 0.185, 0.25], ["Zr", "8f", 0, 0.1369, 0.5691], ["O", "4c", 0, 0.769, 0.25], ["O", "8f", 0, 0.0486, 0.1138], ["O", "8f", 0, 0.3048, 0.069]], "relaxed_in": "r²SCAN", "starting_structure": "a calculated one from the Open Quantum Materials Database", "slab": {"atoms": 64, "thickness_A": 20.9, "surface_cell": {"a": 3.98, "b": 10.38, "gamma": 90.0}}}, "values": {"surface_energy_J_per_m2": 1.17, "ionisation_energy_eV": 6.38, "electron_affinity_eV": 1.47, "ionisation_energy_hse06_eV": 7.12, "electron_affinity_hse06_eV": 1.08, "gap_at_face_eV": 4.35, "filled_surface_states_above_valence_top_eV": 0.4, "empty_surface_states_below_conduction_bottom_eV": 0.16, "tensile_surface_stress_averaged_over_directions_N_per_m": 0.2, "outer_atoms_move_out_from_slab_middle_A": {"Mg": -0.25, "O": -0.13}}, "ground_state": {"method": "r²SCAN", "program": "dft", "energy_above_hull_meV_per_atom": 54, "magnetic_order": "none"}, "notes_on_the_results": {"notes": ["Another cut of this face gives 1.11 J/m², as the mean of its two sides."]}, "run_times": {"this_property": ["The learned potential PET-OMat, first guess at the structure, which DFT may not use (16 atoms): 7 s on 4 vCPUs (Intel Xeon).", "The learned potential PET-OMat, screening and relaxations of candidate slabs, 3 runs (at most 128 atoms): from 58 s (1 face) to 8.6 min (15 faces) on 16 vCPUs (AMD EPYC), summing to 11 min.", "r²SCAN relaxation in a fixed cell (48 atoms, 6 k-points, cell with vacuum, 5 steps): 3 s on one H100 GPU.", "r²SCAN relaxation in a fixed cell, 4 runs (cell with vacuum): from 25 s (32 atoms, 15 k-points, 6 steps) to 1.7 min (144 atoms, 4 k-points, 6 steps) on 16 vCPUs (AMD EPYC), summing to 3.8 min.", "r²SCAN relaxation in a fixed cell, 3 runs (cell with vacuum): from 20 s (16 atoms, 15 k-points, 5 steps) to 2.8 min (96 atoms, 4 k-points, 7 steps) on 4 vCPUs (Intel Xeon), summing to 3.9 min.", "r²SCAN single point, 9 runs: from 8 s (16 atoms, 52 k-points) to 67 s (48 atoms, 8 k-points, cell with vacuum) on 4 vCPUs, summing to 4.3 min.", "r²SCAN single point, 7 runs (cell with vacuum): from 19 s (32 atoms, 36 k-points) to 71 s (144 atoms, 4 k-points) on 16 vCPUs (AMD EPYC), summing to 4.0 min.", "r²SCAN single point (16 atoms, 108 k-points): 3 s on one H100 GPU.", "r²SCAN single point with band energies, 4 runs (cell with vacuum): from 49 s (80 atoms, 8 k-points, bands at 18 k-points) to 2.2 min (144 atoms, 4 k-points, bands at 12 k-points) on 16 vCPUs (AMD EPYC), summing to 4.9 min.", "r²SCAN single point with band energies, 2 runs (16 atoms, bands at 1 k-point): 8 s (24 k-points) and 9 s (48 k-points) on 4 vCPUs (AMD EPYC).", "HSE06 single point with band energies (16 atoms, 24 k-points, bands at 3 k-points): 24 s on 16 vCPUs (Intel Xeon).", "HSE06 single point, 3 runs (cell with vacuum): from 92 s (16 atoms, 16 k-points) to 18 min (48 atoms, 6 k-points) on 16 vCPUs (AMD EPYC), summing to 27 min.", "HSE06 single point (96 atoms, 4 k-points, cell with vacuum): 31 min on 32 vCPUs (AMD EPYC).", "Together these used 31 vCPU-hours and 6 s of an H100.", "These runs were for 4 cuts of its faces together."]}}